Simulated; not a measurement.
{"formula": "AgHg2BSe4", "space_group": "I-4", "property": "Bader charges", "method": {"name": "r²SCAN+rVV10, with Bader's analysis of the density", "program": "our DFT code", "known_error": "In our tests on over 100 crystals, our DFT code's and VASP's mean charges of an element differed by 0.01 e in the median, and by about 0.3 e at most, in perchlorates, where our DFT code's match a calculation with all the electrons."}, "notes": ["A Bader charge is not an oxidation state: in a salt it's usually smaller, and in an alloy it also counts how the atoms share the space.", "Our own script averages the atoms' charges, and gives any maximum of the density on a bond between two like atoms of a non-metal or metalloid to those atoms.", "The values leave out spin–orbit coupling.", "The remaining notes are on the crystal's structure and ground state.", "r²SCAN+rVV10 puts Cu's and Ag's filled d levels too high, so such a compound's gap is typically 0.6 to 1.1 eV too narrow, and can close.", "With spin–orbit coupling a gap in r²SCAN+rVV10 is usually too narrow, so it needn't be nearer the real one than the gap without."], "structure": {"cell": {"a": 5.777, "c": 11.376}, "sites": [["Ag", "2a", 0, 0, 0], ["Hg", "2b", 0, 0, 0.5], ["Hg", "2c", 0, 0.5, 0.25], ["B", "2d", 0, 0.5, 0.75], ["Se", "8g", 0.1994, 0.2916, 0.8583]], "relaxed_in": "r²SCAN+rVV10", "starting_structure": "a calculated one from the Alexandria database"}, "values": {"mean_charges_e": {"Ag": 0.31, "Hg": 0.43, "B": 0.85, "Se": -0.5}, "mean_basin_volumes_Å3": {"Ag": 22.5, "Hg": 26.2, "B": 6.9, "Se": 27.0}}, "ground_state": {"method": "r²SCAN+rVV10", "program": "our DFT code", "energy_above_hull_meV_per_atom": 49, "magnetic_order": "none"}, "run_times": {"this_property": ["Our DFT code, r²SCAN+rVV10 single point with Bader charges (8 atoms, 200 k-points): 26 s on 4 vCPUs (AMD EPYC)."]}}